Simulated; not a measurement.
{"material": "A free film of hexagonal (P-3m1) La2O3 with (01-11) faces, 6 layers of cations thick, in a 2×1 cell, at its crystal's own lattice, with 1 × (3 O replaced by 2 N) on each face of the cell", "series": ["A free film of hexagonal (P-3m1) La2O3 with (01-11) faces, 6 layers of cations thick, in a 2×1 cell, at its crystal's own lattice, with both faces ended alike. What changes is the ending."], "method": "Plane-wave PAW DFT in VASP 6.6.1, with static nuclei and a 600 eV cutoff, on a neutral periodic film of La24O30N4 with 14 Å of vacuum and a dipole correction. It was cut from the crystal's r²SCAN+rVV10 structure (indexed on a cell of 3.927, 3.927 and 6.079 Å at 90.0°, 90.0° and 120.0°), with a face of 7.855 × 7.237 Å at 74.3°. Energies are on a 1×2 k-mesh that is shifted off Γ. Levels are on a 2×2 one with Γ, which can miss a band's edge, and so are HSE06's energies, as differences from r²SCAN+rVV10's. One-shot HSE06 is HSE06's energy and levels on r²SCAN+rVV10's orbitals, without self-consistency. There is no vibrational energy, substrate or electrode. The learned potential PET-MAD, with an electrostatic term of ours, relaxed 625 arrangements of a face on 1 cut of the crystal, with the inside held, and then 48 whole films. With its steps, r²SCAN+rVV10 relaxed 6 structures, and this is the lowest that keeps the phase. The others ended +0.17, +0.26, +0.27, +0.33 and +0.33 eV from it. No larger cell was searched, and no other phase unless the film fell into it. Its cations were cut only as they can be in the face's smallest cell. Every atom was free, with no symmetry. The other functionals' values are single points on that structure and on its crystal's. By our own marks, a film keeps its phase if at most a twentieth of its middle layers' bonds break, as few are new, and as vectors they lie within 0.35 Å of the crystal's on average. A bond that moves by over 1.2 Å counts as broken.", "known_errors": ["We have no measured energy for this sort of ending.", "The crystals' ionisation energies in HSE06, one-shot or self-consistent, against 9 from photoemission on oxides and GaN: 7% off on average (our mark is 10%), and 3 are too large in size; the changes between them are 71% off (mark 50%), and 24 of 27 go the right way. This missed our marks.", "A search with twice the effort, from another seed, found a lower form, by over 0.02 J/m², in 3 of 34 films with an ending or moved ions that keep their phase. The largest gain was 0.09 J/m², or 8% of their mean surface energy.", "The records give the forms so found, but a film with no such start may have missed as much.", "In PBEsol, Quantum ESPRESSO's energies for each area differ from VASP's by 1.1% on average, in 82 of our bare films.", "On average over the 28 of our bare La2O3 films that had both, one-shot HSE06 differs from self-consistent HSE06 by 0.1% in the energy for each area, +0.13 eV (+2.4%) in the ionisation energy and +0.15 eV (+3.5%) in the gap."], "thickness_at_the_crystal's_density_nm": 1.78, "r²SCAN+rVV10_phase": "Of the 96 bonds that its middle has as cut, it has broken 2, and it has made 0 new. As vectors they lie 0.14 Å from the crystal's. The coordination there is 5.9. So it keeps its phase.", "energies": {"about": "The film's energy over that of its crystal and the gases, for the area of its two faces, so it's their mean. The cell takes up 4 NH3 and gives off 6 H2O, as free molecules at 0 K.", "surface_energy_J_per_m2": {"r²SCAN+rVV10": 3.063, "r²SCAN": 2.861, "PBEsol": 2.664, "LDA": 2.916, "one-shot HSE06": 2.68, "spread_as_percent_of_the_main_value": 13}, "the_compound's_usual_phase": "hexagonal (P-3m1)", "the_film's_energy_over_that_phase's_crystal_and_the_gases_meV_per_cation": {"r²SCAN+rVV10": 871.7, "r²SCAN": 814.3, "PBEsol": 758.2, "LDA": 829.8, "one-shot HSE06": 762.8}, "coverage": "1.83 × (3 O replaced by 2 N) per nm²", "energy_of_the_change_from_the_bare_film_eV": {"for": "each (3 O replaced by 2 N)", "r²SCAN+rVV10": 7.276, "r²SCAN": 7.205, "PBEsol": 6.638, "LDA": 7.037, "one-shot HSE06": 6.853, "methods_agree_on_the_sign": "yes"}}, "r²SCAN+rVV10_stress": {"about": "The film's stress beyond its crystal's, as the mean of its two faces. It's positive where a face would shrink, and x is along the cell's first axis.", "surface_stress_N_per_m": {"xx": 2.05, "yy": -0.31, "xy": 0.14}}, "levels_eV": {"the_top's_vacuum_over_the_bottom's": {"r²SCAN+rVV10": 0.0, "r²SCAN": 0.0, "PBEsol": 0.0, "LDA": 0.0}, "about_the_edges": "Against the vacuum beside each face. The film's own edges are its last filled and first empty levels, wherever in the film they lie. The crystal's edges are those of the bulk, placed by the mean potential at the middle layers' cations, so they leave out surface states and confinement.", "the_film's_own_edges": {"r²SCAN+rVV10": {"top": {"ionisation_energy": 3.47, "electron_affinity": 1.47}, "bottom": {"ionisation_energy": 3.47, "electron_affinity": 1.47}, "gap": 2.0}, "one-shot HSE06": {"top": {"ionisation_energy": 3.98, "electron_affinity": 1.29}, "bottom": {"ionisation_energy": 3.98, "electron_affinity": 1.29}, "gap": 2.68}}, "the_crystal's_edges": {"r²SCAN+rVV10": {"top": {"ionisation_energy": 4.47, "electron_affinity": 0.22}, "bottom": {"ionisation_energy": 4.47, "electron_affinity": 0.22}, "gap": 4.25}, "one-shot HSE06": {"top": {"ionisation_energy": 5.19, "electron_affinity": -0.31}, "bottom": {"ionisation_energy": 5.18, "electron_affinity": -0.31}, "gap": 5.5}}, "change_in_the_crystal's_ionisation_energy_from_the_bare_film_as_the_faces'_mean": {"r²SCAN+rVV10": -0.79, "one-shot HSE06": -0.79, "methods_agree_on_the_sign": "yes"}}, "r²SCAN+rVV10_structure": {"about": "Coordinations are Hoppe's effective ones, with their weighted bond lengths. An anion's charge is Bader's, with its hydrogens'. A face's anions are those down to 1.2 Å under its outer layer of cations.", "space_group_within_0.05_A": "P-1", "its_cut_leaves_two_like_faces": true, "the_crystal": {"coordination": 6.0, "bond_A": 2.45, "bader_charge_e": 2.08, "anions": ["4 O on 4 cations at 2.38 Å, -1.36 e", "2 O on 6 cations at 2.71 Å, -1.43 e"]}, "layers_of_cations_from_the_top": {"coordination": [4.5, 6.1, 5.9, 5.9, 6.1, 4.5], "bond_A": [2.39, 2.471, 2.45, 2.45, 2.471, 2.39], "bader_charge_e": [1.94, 2.04, 2.07, 2.07, 2.04, 1.94]}, "spacings_between_them_A": [2.877, 3.028, 2.954, 3.028, 2.877], "their_changes_from_the_crystal's_percent": [-3.1, 2.0, -0.5, 2.0, -3.1], "each_face's_anions_and_any_foreign_ones_inside": {"top": ["1 N on 5 cations at 2.60 Å, -1.75 e", "1 O on 3 cations at 2.33 Å, -1.36 e", "3 O on 4 cations at 2.49 Å, -1.40 e"], "bottom": ["1 N on 5 cations at 2.60 Å, -1.75 e", "1 O on 3 cations at 2.33 Å, -1.36 e", "3 O on 4 cations at 2.49 Å, -1.40 e"], "inside": ["2 N on 6 cations at 2.67 Å, -1.74 e"]}, "cell_A": [[7.855, 0.0, 0.0], [1.964, 6.965, 0.0], [0.0, 0.0, 30.8]], "fractional_positions": {"O": "0.4889 0.0480 0.7732; 0.1069 0.6258 0.7388; 0.7225 0.1777 0.7193; 0.1926 0.1796 0.7182; 0.7954 0.8252 0.6766; 0.2949 0.8290 0.6747; 0.4078 0.3758 0.6564; 0.0091 0.9657 0.6144; 0.5101 0.9732 0.6138; 0.1153 0.5682 0.5803; 0.6046 0.5700 0.5787; 0.2144 0.1473 0.5459; 0.7148 0.1518 0.5455; 0.8237 0.7175 0.5198; 0.3222 0.7147 0.5181; 0.9170 0.3451 0.4819; 0.4154 0.3423 0.4802; 0.5243 0.9079 0.4545; 0.0247 0.9127 0.4542; 0.6346 0.4898 0.4213; 0.1238 0.4917 0.4198; 0.7291 0.0866 0.3862; 0.2300 0.0943 0.3856; 0.8314 0.6840 0.3435; 0.9442 0.2309 0.3253; 0.4436 0.2348 0.3233; 0.0466 0.8804 0.2818; 0.5166 0.8822 0.2807; 0.1319 0.4344 0.2612; 0.7502 0.0119 0.2268", "La": "0.7575 0.8683 0.7502; 0.3046 0.8609 0.7485; 0.4158 0.3405 0.7343; 0.9062 0.3798 0.7257; 0.0873 0.6627 0.6538; 0.5852 0.6626 0.6528; 0.7231 0.1283 0.6395; 0.2163 0.1308 0.6389; 0.8989 0.4110 0.5572; 0.4004 0.4077 0.5543; 0.0339 0.8811 0.5404; 0.5295 0.8814 0.5400; 0.7097 0.1784 0.4600; 0.2052 0.1787 0.4596; 0.8386 0.6521 0.4457; 0.3403 0.6488 0.4428; 0.0229 0.9291 0.3611; 0.5159 0.9317 0.3604; 0.6540 0.3973 0.3472; 0.1518 0.3973 0.3462; 0.3329 0.6801 0.2743; 0.8234 0.7195 0.2657; 0.9345 0.1991 0.2515; 0.4816 0.1916 0.2498", "N": "0.5875 0.6394 0.7373; 0.9044 0.3859 0.6520; 0.3348 0.6740 0.3480; 0.6516 0.4204 0.2627"}}, "run_times": ["a crystal's r²SCAN+rVV10 relaxation in VASP, with steps from PET-MAD (5 atoms): 461 s on 8 vCPUs (AMD EPYC).", "a search of the faces with the learned potential PET-MAD, 5 runs (30 to 58 atoms): 106 to 620 s each on 16 vCPUs (AMD EPYC, Intel Xeon).", "a film's r²SCAN+rVV10 relaxation in VASP, with steps from PET-MAD, 7 runs (30 to 58 atoms): 990 to 1,709 s each on 16 vCPUs (AMD EPYC).", "relaxations with the learned potential PET-MAD (58 atoms): 41 s on 8 vCPUs (Intel Xeon).", "a film's single points in VASP, in r²SCAN+rVV10, r²SCAN, PBEsol and the LDA, with Bader's charges by critic2, 2 runs (30 to 58 atoms): 619 to 3,361 s each on 16 vCPUs (Intel Xeon).", "a film's one-shot HSE06 single point in VASP, after one in r²SCAN+rVV10 (58 atoms): 2,629 s on 32 vCPUs (AMD EPYC).", "a crystal's single points in VASP, in r²SCAN+rVV10, r²SCAN, PBEsol and the LDA, with Bader's charges by critic2, 3 runs (5 to 10 atoms): 144 to 205 s each on 8 vCPUs (AMD EPYC, Intel Xeon).", "a crystal's one-shot HSE06 single point in VASP, after one in r²SCAN+rVV10, 3 runs (5 to 10 atoms): 117 to 277 s each on 8 vCPUs (AMD EPYC).", "a film's one-shot HSE06 single point in VASP, after one in r²SCAN+rVV10 (30 atoms): 943 s on 16 vCPUs (AMD EPYC).", "a film's HSE06 single point in VASP, after one in r²SCAN+rVV10 (30 atoms): 4,496 s on 32 vCPUs (AMD EPYC).", "a crystal's HSE06 single point in VASP, after one in r²SCAN+rVV10 (5 atoms): 1,237 s on 16 vCPUs (AMD EPYC).", "a molecule's r²SCAN+rVV10 relaxation in VASP, and its single points in the other functionals, 2 runs (3 to 4 atoms): 344 to 457 s each on 16 vCPUs (AMD EPYC, Intel Xeon)."]}